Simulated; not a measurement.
{"formula": "KAgMnBr4", "space_group": "P2_1/m", "property": "relaxed structure and formation energy", "method": {"name": "r²SCAN+U+rVV10 (U = 1.7 eV on Mn)", "program": "dft", "known_error": "On oxides and halides with a U in our tests, it missed measured formation enthalpies by 0.03 eV per atom and volumes by 2% on average. Its competing phases and elements may have used any of our builds. Put on one zero, their energies agreed within 0.13 meV per atom in nine of ten, but about one magnetic run in fifty ended in another state."}, "notes": ["A learned potential took the relaxation's first steps, and DFT finished it. No distortion of lower symmetry was looked for, except any that an order of spins or orbitals brings, so the crystal may be unstable against one.", "The hull is built from a list of measured and predicted phases of these elements, in the same method. Most of those were relaxed by a learned potential and then loosely by DFT, which in a few left the potential's cell as it was.", "The energies of the metals with a U, and of O₂, F₂ and Cl₂, each have a shift that is fitted to measured formation enthalpies.", "A label such as Br1 counts that element's sites, in the structure's order.", "The formation energy is relative to bcc K, fcc Ag, Mn's fitted energy and solid Br₂.", "Our list of phases has no other structure of this formula, so none was compared.", "In our tests on five chlorides and bromides, the gap in r²SCAN with a U was up to 1.5 eV too narrow.", "r²SCAN+U+rVV10 can choose the wrong magnetic order, or give one to a crystal that really has none."], "values": {"formation_energy_eV_per_atom": -1.177, "energy_above_hull_meV_per_atom": 70, "band_gap_eV": 3.13, "gap_is_direct": true, "least_direct_gap_eV": 3.13, "density_g_per_cm3": 4.16, "volume_Å3_per_atom": 29.71, "magnetic_order": "antiferromagnetic", "kind_of_order_is_decided_in_this_method": true, "net_moment_μB_per_formula_unit": 0.0, "dimensions_of_bonding": 3, "is_polar": false, "nearest_neighbours_Å": {"Mn–Br": 2.48, "Ag–Br": 2.67, "K–Br": 3.25}, "neighbours": {"K": "9 Br at 3.25 to 3.83 Å", "Ag": "5 Br (1 at 2.67, 2 at 2.80 and 2 at 2.95 Å) and 1 Mn at 3.23 Å", "Mn": "4 Br (1 at 2.48, 1 at 2.49 and 2 at 2.55 Å) and 1 Ag at 3.23 Å [MnBr₄ tetrahedron, angles 93 to 120°]", "Br1": "1 Mn at 2.49 Å, 1 Ag at 2.67 Å (Mn–Br–Ag 94°) and 1 K at 3.30 Å", "Br2": "1 Mn at 2.48 Å and 4 K (1 at 3.25, 1 at 3.74 and 2 at 3.83 Å)", "Br3": "1 Mn at 2.55 Å, 2 Ag at 2.80 and 2.95 Å and 2 K at 3.43 and 3.45 Å"}, "shortest_distances_of_other_pairs_Å": {"K–Mn": 3.91}, "lowest_mixture_of_other_formulas": [{"formula": "KMnBr3", "space_group": "Pnma", "share_of_atoms": 0.714, "formation_energy_eV_per_atom": -1.572, "structure_is_from": "the Materials Project"}, {"formula": "AgBr", "space_group": "Fm-3m", "share_of_atoms": 0.286, "formation_energy_eV_per_atom": -0.436, "structure_is_from": "the Materials Project"}], "energy_above_that_mixture_meV_per_atom": 70}, "structure": {"cell": {"a": 6.545, "b": 7.396, "c": 8.855, "beta": 104.01}, "sites": [["K", "2e", 0.2162, 0.25, 0.0522], ["Ag", "2e", 0.1729, 0.25, 0.5274], ["Mn", "2e", 0.7652, 0.25, 0.6717], ["Br", "2e", 0.513, 0.25, 0.4118], ["Br", "2e", 0.6303, 0.25, 0.9099], ["Br", "4f", 0.0407, -0.0012, 0.7211]], "relaxed_in": "r²SCAN+U+rVV10 (U = 1.7 eV on Mn)", "before_relaxation": {"source": "a calculated one from the Alexandria database", "space_group": "P2_1/m", "cell": {"a": 6.624, "b": 7.808, "c": 9.082, "beta": 103.27}, "sites": [["K", "2e", 0.2274, 0.25, 0.0591], ["Ag", "2e", 0.1427, 0.25, 0.5143], ["Mn", "2e", 0.7707, 0.25, 0.6802], ["Br", "2e", 0.5116, 0.25, 0.4359], ["Br", "2e", 0.6518, 0.25, 0.9192], ["Br", "4f", 0.0336, 0.0064, 0.7176]]}}, "notes_on_the_results": {"notes": ["Through its 5 Br, Ag shares edges with 2 Ag and 1 Mn, and corners with 3 Mn. Through its 4 Br, Mn shares an edge with 1 Ag, and corners with 3 Ag. That count leaves out K.", "Occupations of the d shells' natural orbitals, out of 1 for each spin, with U = 1.7 eV on Mn: Mn, majority 1.00 × 3, 0.99 × 2 and minority 0.08 × 2, 0.07, 0.04, 0.03.", "The band gap is direct, at Γ. The valence bands are as high at the zone-boundary point k = (0, 0, 0.5), to within 0.01 eV. Here k is in the reciprocal axes of the conventional cell."]}, "run_times": {"relaxation_and_ground_state": ["The learned potential PET-OMat, first guess at the structure, which DFT may not use (14 atoms): 8 s on 4 vCPUs (Intel Xeon).", "r²SCAN+U+rVV10 single point, 6 runs (14 atoms, spin-polarised): from 19 s (16 k-points, light settings) to 30 s (24 k-points) on 4 vCPUs (Intel Xeon), summing to 2.5 min.", "r²SCAN+U+rVV10 single point, 10 runs (spin-polarised): from 5 s (28 atoms, 9 k-points, light settings) to 43 s (14 atoms, 90 k-points) on 16 vCPUs, summing to 2.6 min.", "r²SCAN+U+rVV10 relaxation (14 atoms, 24 k-points, spin-polarised, 7 steps): 21 s on 16 vCPUs (Intel Xeon).", "r²SCAN+U+rVV10 single point with band energies, 2 runs (14 atoms, 90 k-points, spin-polarised): 51 s (bands at 30 k-points) and 90 s (bands at 85 k-points) on 16 vCPUs (Intel Xeon).", "Together these used 95 vCPU-minutes."]}}